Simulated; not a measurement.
{"formula": "Pd6CuSb", "space_group": "P4/mmm", "property": "optical response and colour of a metal", "method": {"name": "r²SCAN", "program": "dft", "known_error": "In our tests on 21 metals, its reflectance near 633 nm missed the measured one by 4 percentage points in the median, but by 19 to 28 in copper, TiN and AuAl₂, and in an earlier test by 38 in VN."}, "notes": ["The spectrum is that of independent particles, without local fields or spin–orbit coupling. The free electrons' damping isn't calculated, but taken as 0.1 eV. The transitions between bands are smeared by 0.1 eV, and their lifetimes, which would smooth peaks and dips, are left out.", "A reflectance is a flat surface's at normal incidence, and the colour is that of its mirror reflection in daylight. They and ε are means over polarisations. The film is free-standing and has that mean ε, and the sunlight is AM1.5G. The sphere is far smaller than the wavelength, and a value for a range is a mean over photon energy.", "The lowest plasmon is taken as the first energy at which ε₁ rises through zero with an ε₂ under 2, or under 5 if that zero is sharp."], "structure": {"cell": {"a": 4.022, "c": 7.507}, "sites": [["Pd", "1a", 0, 0, 0], ["Pd", "1b", 0, 0, 0.5], ["Pd", "4i", 0, 0.5, 0.2416], ["Cu", "1c", 0.5, 0.5, 0], ["Sb", "1d", 0.5, 0.5, 0.5]], "relaxed_in": "r²SCAN", "starting_structure": "a calculated one from the Alexandria database"}, "values": {"unscreened_plasma_energy_of_free_electrons_eV": 4.04, "least_unscreened_plasma_energy_over_polarisations_eV": 3.69, "polarisation_of_plasmon_and_onset": "along c", "lowest_plasmon_eV": null, "interband_onset_eV": null, "reflectance_percent": {"450 nm": 59, "550 nm": 62, "633 nm": 64, "650 nm": 64}, "permittivity_at_633_nm": {"ε1": -7.8, "ε2": 25}, "interband_ε2": {"0.5 eV": 111, "0.75 eV": 62, "1 eV": 40, "1.25 eV": 30, "1.5 eV": 28, "2 eV": 23, "3 eV": 12, "5 eV": 5.9}, "plasmonic_quality_−ε1/ε2_at_633_nm": 0.32, "colour_CIELAB": {"L*": 83, "a*": 1, "b*": 2, "C*": 3}, "sunlight_absorbed_by_an_opaque_piece_percent": 35, "daylight_through_a_10_nm_film_percent": 21, "width_of_hyperbolic_range_eV": 0.0, "absorption_of_a_small_sphere_in_water_um2_per_um3": {"400 to 700 nm": 16, "700 to 1350 nm": 4.5}, "mean_interband_ε2_from_800_to_2500_nm": 48}, "ground_state": {"method": "r²SCAN", "program": "dft", "energy_above_hull_meV_per_atom": 50, "magnetic_order": "none"}, "notes_on_the_results": {"notes": ["The free electrons' plasma energy is 4.04 eV (3.7 across c and 4.7 along c). The plasmon is given for light polarised along c, where the crystal conducts best. That polarisation's ε₁ first rises through zero at 7.56 eV, but with an ε₂ of 3.1 that is too damped to count as a plasmon. With such a loss a zero counts only if its width is under a fifth of its energy, and this one's width is 4.31 eV. That polarisation has no plasmon up to 24 eV.", "For light polarised along c, the ε₂ of the transitions between bands is already over 1 at 0.3 eV, the lowest energy that is looked at, so no onset is given.", "At 633 nm, depending on the polarisation, it reflects 62% across c and 67% along c, a contrast of 4 points by the unrounded values.", "The absorption of a small sphere of it in water has no strong, clear peak between 0.5 and 5 eV, but rises to 77 μm² per μm³ by 5 eV. The sphere's plasmon needs ε₁ near −3.5 and a small ε₂.", "From 6.95 eV to 7.56 eV, ε₁ is negative for one polarisation and positive for another. But to count as hyperbolic it has to be larger in size than ε₂ in both, and no such range is 0.05 eV wide. Within that stretch it comes nearest at 7.24 eV, where ε is 0.12 + 3.6i across c and −0.12 + 3.2i along c.", "The remaining notes are on the crystal's structure and ground state.", "Another structure of this formula, one from Alexandria in space group C2/m, lies 32 meV per atom below the crystal."]}, "run_times": {"this_property": ["r²SCAN single point with independent-particle optics (8 atoms, 486 k-points, 141 bands, k·p interpolation between the k-points): 2.2 min on 4 vCPUs (Intel Xeon)."]}}